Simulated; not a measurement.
{"formula": "Ba2ZnWO6", "space_group": "Fm-3m", "property": "relaxed structure and ground state", "method": {"name": "vdW-DF2", "program": "VASP 6.6.1", "in_general": "The crystal is relaxed with density functional theory in VASP, a plane-wave PAW code, using vdW-DF2, a nonlocal van der Waals functional, with spin. DFT starts from a learned potential's guess (PET-MAD or PET-OMat) where that lies near the starting structure, and from the starting structure too where the guess goes far. A few collinear magnetic orders are tried wherever a moment survives, and the relaxation keeps the starting symmetry unless such an order lowers it. All this is at 0 K, for perfectly ordered crystals, without zero-point energy, spin–orbit coupling or a Hubbard U. VASP gives the energies, forces and stresses, and our own optimiser moves the atoms and the cell, with the stress corrected for the finite cutoff."}, "structure": {"cell": {"a": 8.35}, "sites": [["Ba", "8c", 0.25, 0.25, 0.25], ["Zn", "4a", 0, 0, 0], ["W", "4b", 0.5, 0.5, 0.5], ["O", "24e", 0.2641, 0, 0]], "relaxed_in": "vdW-DF2", "starting_structure": "a calculated one from the Materials Project", "before_relaxation": {"space_group": "Fm-3m", "cell": {"a": 8.261}, "sites": [["Ba", "8c", 0.25, 0.25, 0.25], ["Zn", "4a", 0, 0, 0], ["W", "4b", 0.5, 0.5, 0.5], ["O", "24e", 0.2623, 0, 0]]}}, "values": {"volume_Å3_per_atom": 14.56, "density_g_per_cm3": 7.07, "formation_energy_eV_per_atom": -2.765, "band_gap_eV": 2.93, "least_direct_gap_eV": 2.97, "magnetic_order": "none"}, "notes_on_the_results": {"notes": ["Relaxed Ba₂ZnWO₆: space group Fm-3m, 10 atoms in the primitive cell, 14.56 Å³ per atom, 7.07 g/cm³", "Neighbours: Ba has 12 O at 2.95 Å [BaO₁₂ cuboctahedron]. Zn has 6 O at 2.21 Å [ZnO₆ octahedron]. W has 6 O at 1.97 Å [WO₆ octahedron]. O has 1 W at 1.97 Å, 1 Zn at 2.21 Å (W–O–Zn 180°) and 4 Ba at 2.95 Å. The shortest Ba–Zn distance is 3.62 Å and Ba–W 3.62 Å.", "Formation energy: −2.765 eV per atom, from bcc Ba (space group Im-3m), hcp Zn (space group P6_3/mmc), bcc W (space group Im-3m) and O₂ molecules.", "Magnetism: no moments survive from a start with parallel spins.", "Band gap (vdW-DF2): 2.93 eV, indirect, from Γ to X. The least direct gap is 2.97 eV, at X."]}, "run_times": {"this_calculation": ["VASP, vdW-DF2 single point, 2 runs (10 atoms): 31 s (5×5×5 k-mesh) and 37 s (3×3×3 k-mesh, spin-polarised, light settings) on 16 vCPUs (AMD EPYC).", "The learned potential PET-OMat, finite-difference Hessian to precondition DFT's relaxation (10 atoms): 7 s on 4 vCPUs (AMD EPYC).", "VASP, vdW-DF2 relaxation (10 atoms, 3×3×3 k-mesh, 3 steps): 77 s on 16 vCPUs (AMD EPYC).", "VASP, vdW-DF2 single point with band energies (10 atoms, 4×4×4 k-mesh, bands at 45 k-points): 98 s on 16 vCPUs (AMD EPYC).", "Together these used 65 vCPU-minutes."]}}